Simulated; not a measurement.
{"formula": "Ba4InSbO8", "space_group": "Cmmm", "property": "Seebeck coefficient against doping and temperature", "of": {"carriers": "holes"}, "method": {"name": "Boltzmann equation at a constant relaxation time, on HSE06's bands with spin–orbit coupling", "program": "The DFT code and BoltzTraP2 26.3.1", "known_error": "In our only tests with gaps over 1 eV in r²SCAN, on three oxides and TiCoSb, whose gaps reach 2.2 eV, it fell short of all 14 measured coefficients, typically by a third. Our tests had bands that were fitted to HSE06's levels at fewer k-points."}, "notes": ["Each mass is that of one parabolic band with as many holes and the same conductivity or Seebeck coefficient.", "The values without an axis are for grains of all orientations side by side.", "While one sign of carrier conducts, the coefficient depends on how the relaxation time changes with energy, and not on its length. The second set of values has scattering in proportion to the density of states, which in doped crystals missed measurements by more, nearly always falling short, and sometimes had the wrong sign.", "Doping only moves the Fermi level in the static crystal's bands, which is crude at 10²¹ per cm³. Phonon drag and polarons are left out, and whether the crystal can be so doped or so heated isn't calculated.", "The remaining notes are on the crystal's structure and ground state.", "The gap in r²SCAN is typically 20 to 30% too narrow, by our tests."], "caution": "Some of these results are doubtful; see the notes after them.", "structure": {"cell": {"a": 5.903, "b": 13.291, "c": 5.919}, "sites": [["Ba", "4i", 0, 0.3538, 0], ["Ba", "4j", 0, 0.1457, 0.5], ["In", "2a", 0, 0, 0], ["Sb", "2c", 0.5, 0, 0.5], ["O", "4i", 0, 0.1598, 0], ["O", "4j", 0, 0.348, 0.5], ["O", "8o", 0.2608, 0, 0.2641]], "relaxed_in": "r²SCAN", "starting_structure": "a calculated one from the Materials Project"}, "values": {"net_doping_per_cm3": [1e+18, 1e+19, 1e+20, 1e+21], "seebeck_coefficient_microvolt_per_K": {"300 K": [643, 445, 251, 91], "600 K": [741, 543, 346, 164], "900 K": [808, 610, 413, 224]}, "seebeck_coefficient_with_scattering_by_density_of_states_microvolt_per_K": {"300 K": [592, 394, 203, 28], "600 K": [676, 478, 280, 91], "900 K": [736, 538, 340, 147]}, "seebeck_coefficient_by_axis_microvolt_per_K": {"a": {"300 K": [642, 444, 249, 80], "600 K": [734, 535, 339, 156], "900 K": [806, 608, 410, 223]}, "b": {"300 K": [627, 429, 241, 132], "600 K": [778, 580, 385, 214], "900 K": [848, 650, 452, 263]}, "c": {"300 K": [648, 450, 255, 91], "600 K": [736, 538, 340, 154], "900 K": [795, 596, 399, 207]}}, "conductivity_over_relaxation_time_1e18_per_ohm_m_s": {"300 K": [0.012, 0.12, 1.2, 9.3], "600 K": [0.008, 0.08, 0.79, 6.5], "900 K": [0.0053, 0.053, 0.53, 4.7]}, "conductivity_over_relaxation_time_by_axis_1e18_per_ohm_m_s": {"a": {"300 K": [0.015, 0.15, 1.5, 11], "600 K": [0.0095, 0.095, 0.93, 7.5], "900 K": [0.0062, 0.062, 0.61, 5.4]}, "b": {"300 K": [0.0047, 0.047, 0.44, 3.4], "600 K": [0.0035, 0.035, 0.34, 3.1], "900 K": [0.0028, 0.028, 0.28, 2.7]}, "c": {"300 K": [0.016, 0.16, 1.6, 13], "600 K": [0.011, 0.11, 1.1, 9.0], "900 K": [0.007, 0.07, 0.69, 6.1]}}, "fermi_level_below_the_valence_band_top_eV": {"300 K": [-0.13, -0.07, -0.01, 0.09], "600 K": [-0.33, -0.21, -0.09, 0.05], "900 K": [-0.56, -0.38, -0.2, -0.02]}, "conductivity_mass_in_electron_masses": {"300 K": [2.3, 2.4, 2.4, 3.0], "600 K": [3.5, 3.5, 3.6, 4.3], "900 K": [5.3, 5.3, 5.3, 6.0]}, "seebeck_mass_in_electron_masses": {"300 K": [3.2, 3.2, 3.2, 3.2], "600 K": [3.4, 3.4, 3.4, 3.5], "900 K": [3.8, 3.8, 3.8, 3.9]}, "highest_power_factor_over_relaxation_time_1e10_W_per_m_K2_s": {"300 K": 9.1, "600 K": 18, "900 K": 24}, "doping_at_that_power_factor_per_cm3": {"300 K": 3e+20, "600 K": 9e+20, "900 K": 1e+21}, "seebeck_coefficient_at_that_power_factor_microvolt_per_K": {"300 K": 156, "600 K": 172, "900 K": 224}, "gap_of_these_bands_eV": 4.18}, "ground_state": {"method": "r²SCAN", "program": "dft", "energy_above_hull_meV_per_atom": 0, "magnetic_order": "none"}, "notes_on_the_results": {"notes": ["HSE06's levels were calculated at every k-point. A rough fit to them, from r²SCAN's bands, served only to choose the first of those k-points.", "The bands have a gap of 4.18 eV, against a gap of 3.36 eV in r²SCAN with spin–orbit coupling.", "Within 0.3 eV of their top, the valence bands have maxima at a point near k = (0.58, 0, 0.5) (2 valleys), at the zone-boundary point k = (0, 1, 0) (one valley, 0.10 eV lower), at Γ (one valley, 0.12 eV lower), at a point near k = (0.37, 0.01, 0.35) (4 valleys, 0.21 eV lower) and further off at other points. Here k is in the reciprocal axes of the conventional cell. Valleys with a barrier of under 15 meV between them count as one. Where two bands cross, the interpolation can make the crossing look like a valley.", "The sums count the calculated bands' states within 1.2 eV of the band edges, with BoltzTraP2's limit on the Fermi function's argument (fd._FD_XMAX) set to 60. For the second set, our script finds the mean squared velocity at each energy in bins of 0.005 meV, on up to eight randomly shifted k-meshes.", "BoltzTraP2 interpolated the bands from 142 k-points that symmetry leaves distinct, and misses further points near the edges by about 1 meV. As a check, the sums were repeated with those further points in the interpolation, with other random shifts. That changes the given tables of Seebeck coefficients and conductivities by 1% or less, with a coefficient's size taken as at least 86 μV/K and at most 500.", "The highest power factor is sought among the dopings of 10¹⁷ to 10²¹ per cm³ that give the coefficient the carriers' own sign, and leave the Fermi level within 0.5 eV of the gap. At 900 K it is still rising at one of those limits."]}, "run_times": {"this_property": ["r²SCAN+SOC single point with band energies, 7 runs (14 atoms, 36 k-points): from 9 s (bands at 8 k-points) to 22 s (bands at 66 k-points) on 16 vCPUs (AMD EPYC), summing to 1.7 min.", "Gaussian-process model of a hybrid's correction to the bands, 4 runs: 1 to 3 s each on 4 vCPUs (AMD EPYC), summing to 8 s.", "HSE06+SOC single point with band energies, 3 runs (14 atoms, 3×3×3 k-mesh, light settings): from 89 s (bands at 12 k-points) to 1.8 min (bands at 18 k-points) on 16 vCPUs (AMD EPYC), summing to 4.8 min.", "HSE06+SOC single point with band energies, 2 runs (14 atoms, 3×3×3 k-mesh, light settings): 14 min (bands at 97 k-points) and 23 min (bands at 96 k-points) on 16 vCPUs (Intel Xeon).", "BoltzTraP2, band interpolation and Boltzmann transport, 2 runs (14 atoms, 14 bands): 26 s (182 irreducible k-points) and 31 s (142 irreducible k-points) on 4 vCPUs (AMD EPYC).", "BoltzTraP2, band interpolation and search for valleys (14 atoms, 14 bands, 142 irreducible k-points): 4 s on 4 vCPUs (AMD EPYC).", "Together these used 12 vCPU-hours."]}}